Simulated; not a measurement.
{"formula": "BaSn5", "space_group": "P6/mmm", "property": "phonon-limited electrical resistivity", "method": {"name": "Harmonic phonons and their coupling to the electrons by linear response in PBEsol, with spin–orbit coupling, and then the Boltzmann equation, whose result our own script scales to the converged plasma energy", "program": "dft", "known_error": "In our tests on 16 heavy metals it gave 0.6 to 1.3 times the measured resistivities, and typically 0.85 times."}, "notes": ["The mesh of phonons stands for a supercell 14 Å wide. The electrons' smearing of 0.4 eV, with which the phonons were calculated, can hide a weak charge-density wave. For the sums over the Fermi surface, the phonons and their coupling were interpolated onto a much denser mesh.", "The resistivity that is given without an axis is the inverse of the conductivity's mean over directions, the mean free path is a mean too, and the plasma energy a root mean square.", "In our tests on 19 superconductors, which were without spin–orbit coupling, λ in PBEsol missed the value inferred from experiment by a factor of 1.4 on average.", "It's in PBEsol since we don't run r²SCAN's linear response with spin–orbit coupling.", "The remaining notes are on the crystal's structure and ground state.", "A real form can lie above another if it is made at high pressure or temperature. DFT can also misrank two forms, as r²SCAN puts rutile above anatase, and hcp Co above bcc.", "r²SCAN puts grey tin, the reference for Sn, about 0.1 eV per atom too far below white tin, the metal (against the real difference in Mehl et al., arXiv:2010.07168). So a metal's formation energy can be about 0.1 eV too high for each Sn atom, as our fit to measured intermetallics also finds, with a wide scatter. That changes its energy above the hull only where elemental Sn is a competing phase."], "caution": "Some of these results are doubtful; see the notes after them.", "values": {"resistivity_300K_microohm_cm": 26, "resistivity_by_axis_300K_microohm_cm": {"a": 19, "c": 94}, "resistivity_rise_300K_percent_per_K": 0.34, "resistivity_77K_microohm_cm": 5.9, "resistivity_of_8nm_wire_along_best_of_three_axes_300K_microohm_cm": 28, "current_weighted_mean_free_path_300K_nm": 5.4, "drude_lifetime_300K_fs": 5.1, "electronic_thermal_conductivity_by_wiedemann_franz_300K_W_per_m_K": 28, "plasma_energy_eV": 6.1, "plasma_energy_by_axis_eV": {"a": 7.1, "c": 3.2}, "root_mean_square_fermi_speed_1e6_m_per_s": 0.97, "states_of_both_spins_at_fermi_level_per_eV_per_atom": 0.43, "electron_phonon_coupling_lambda": 0.83, "transport_electron_phonon_coupling": 0.83, "phonon_energy_below_which_half_of_the_transport_coupling_lies_meV": 5.9, "phonon_energy_below_which_half_of_the_resistivity_at_77K_lies_meV": 5.7}, "measured": ["Measured: electron–phonon coupling constant 0.77 (single crystal, by McMillan's formula, McMillan equation with mu* = 0.15)."], "structure": {"cell": {"a": 5.395, "c": 7.233}, "sites": [["Ba", "1a", 0, 0, 0], ["Sn", "1b", 0, 0, 0.5], ["Sn", "4h", "1/3", "2/3", 0.2966]], "relaxed_in": "r²SCAN", "starting_structure": "a calculated one from the Materials Project"}, "ground_state": {"method": "r²SCAN", "program": "dft", "energy_above_hull_meV_per_atom": 69, "magnetic_order": "none"}, "notes_on_the_results": {"notes": ["The values aren't for the structure given, but for the one to which it relaxes again in PBEsol without spin–orbit coupling, where its volume is 4.7% smaller.", "In μΩ cm, the resistivity is 1207 times the transport coupling, λ_tr, over the square of the plasma energy in eV, times 0.99 for how fully 300 K excites the phonons, and times 0.97 for the rest: the current favours the states that scatter least, and the bands change within kT of the Fermi level. The rise with temperature and the value at 77 K are by Ziman's formula, which at 77 K lay 10 to 80% above the full Boltzmann equation in our tests.", "The wire is a square one along a, the best of three directions at right angles, whose walls scatter every electron diffusely. Wires in other directions may differ: in our two tests on cubic metals, they gave up to 7% more in NiAl, and about twice as much in ReO₃.", "The mean free path isn't scaled to the converged plasma energy, and its convergence with the mesh for the Fermi surface wasn't checked. With an eighth of the points on the mesh for the Fermi surface, the resistivity comes out within 1%, and the wire's differs by 1%. The full mesh's density of states is within 3% of the converged one. The phonons' own mesh wasn't refined. At q = (0.5, 0, 0) and q = (0.5, 0, 0.5) in the reciprocal axes of the cell that is given, where a distortion would double the primitive cell, the phonons are merely interpolated, so an instability there could be missed.", "The remaining notes are on the crystal's structure and ground state.", "Another structure of this formula, one built by analogy with a form of BaGe₅, in space group Imma, lies 20 meV per atom below the crystal."]}, "run_times": {"this_property": ["PBEsol single point, 2 runs (6 atoms): 4 s (100 k-points) and 9 s (700 k-points) on 4 vCPUs (AMD EPYC).", "PBEsol relaxation, 2 runs (6 atoms): 8 s (245 k-points, 5 steps) and 13 s (700 k-points, 4 steps) on 4 vCPUs (AMD EPYC).", "PBEsol+SOC DFPT electron–phonon coupling with its ground state, Boltzmann resistivity and Eliashberg equations (6 atoms, 144 k-points, 18-point q-mesh, 3,888-point fine k- and q-mesh): 19 min on 60 vCPUs (Intel Xeon).", "Together these used 19 vCPU-hours."]}}